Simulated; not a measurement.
{"formula": "BaSrNi2O6", "space_group": "P-6m2", "property": "lattice thermal conductivity", "of": {"temperature_K": 300}, "method": {"name": "harmonic phonons by finite displacements in r²SCAN+U", "program": "Our DFT code for the forces and phonopy 4.13 for the interpolation, with our own scripts for the force constants and sums", "known_error": "In our tests of r²SCAN, 11 of 136 crystals with a measured structure had an imaginary mode, and in 7 crystals whose lowest mode was at 20i to 73i cm⁻¹, VASP's lay within 9 cm⁻¹ of it."}, "notes": ["The remaining notes are on the crystal's structure and ground state.", "In a compound of low-spin Fe, Co or Ni without moments, the gap in r²SCAN+U can be too wide as well as too narrow."], "values": {"conductivity_W_per_m_K": null}, "structure": {"cell": {"a": 5.527, "c": 4.759}, "sites": [["Ba", "1a", 0, 0, 0], ["Sr", "1d", "1/3", "2/3", 0.5], ["Ni", "2i", "2/3", "1/3", 0.2498], ["O", "3j", 0.5162, 0.4838, 0], ["O", "3k", 0.8164, 0.1836, 0.5]], "relaxed_in": "r²SCAN+U (U = 2.4 eV on Ni)", "starting_structure": "a calculated one, made by putting other elements into a structure from the Materials Project or the Crystallography Open Database and relaxing it with the learned potential PET-OMat"}, "ground_state": {"method": "r²SCAN+U", "program": "our DFT code", "energy_above_hull_meV_per_atom": 21, "magnetic_order": "none"}, "notes_on_the_results": {"notes": ["No conductivity was calculated, since the Boltzmann equation needs every phonon to be real.", "There are imaginary modes at 2 of the 6 wavevectors that were calculated. The lowest calculated mode is 47i cm⁻¹ at M. It has 50% of its kinetic energy on Ni and 45% on O, and moves the atoms mostly along c. So the crystal would distort at 0 K, unless zero-point motion prevents it. Heat can make such a structure stable, which harmonic phonons can't show."]}, "run_times": {"this_property": ["Our DFT code, r²SCAN+U single point (10 atoms, 288 k-points): 16 s on 4 vCPUs (AMD EPYC).", "Our DFT code, r²SCAN+U single point, 46 runs: from 10 s (10 atoms, 288 k-points) to 51 s (40 atoms, 72 k-points) on 16 vCPUs (AMD EPYC), summing to 21 min.", "Our DFT code, r²SCAN+U DFPT permittivity and Born charges with their ground state (10 atoms, 150 k-points, further k-points of its own for the field's response): 17 s on 16 vCPUs (AMD EPYC).", "phonopy, phonon spectrum and thermal properties from given force constants (10 atoms): 3 s on 4 vCPUs (AMD EPYC).", "phonopy, phonon density of states from given force constants (10 atoms): 2 s on 4 vCPUs (AMD EPYC).", "Together these used 5.6 vCPU-hours."]}}